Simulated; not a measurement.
{"formula": "Al3BC3", "space_group": "P6_3cm", "property": "spontaneous polarisation and its reversal", "method": {"name": "r²SCAN, by the Berry phase along a path from a relaxed non-polar structure, at 0 K", "program": "The DFT code, with our own scripts for that structure, the path, the branch and the barrier", "known_error": "In our tests on 22 ferroelectric phases, the polarisation at 0 K was typically 28% from the one measured at finite temperature and usually too high, by half or more in all five with barriers under 5 meV per atom. At worst it was 6.6 times the measured one in SrBi₂Ta₂O₉ and 3.5 times in Sn₂P₂S₆, or 1.9 and 2.3 times other published values, which we took up only after seeing those misses. No measurement tests the barrier or the field."}, "notes": ["The polarisation is the change from the reference, a non-polar structure halfway to the reversed crystal, on the one branch that the Berry phase follows over 5 points of a path from there to the crystal, which are interpolated and not relaxed. It is the charge that this route carries, and one that moves other atoms, or turns whole molecules, can give another size or the opposite sign.", "The reference was relaxed with its symmetry held, and is given with its own axes, origin and order of sites.", "The shifts of the crystal's sites run from the reference to the crystal, and are measured from the mean of the C atoms.", "The reference is the top of the path. Another route could be easier.", "The ideal field comes from the path's steepest slope of the energy against the polarisation, with the whole crystal turning over at once. Real crystals switch at far lower fields, by moving the walls between domains, if they don't break down first.", "Of four far references that were found, DFT was given only the two that a learned potential, PET-OMat, chose after relaxing each itself. No value here is the potential's.", "References were sought only in the crystal's primitive cell. An antipolar order that needs a larger cell wasn't tried, and could lie far lower, even below the crystal.", "The remaining notes are on the crystal's structure and ground state.", "The gap in r²SCAN is typically 20 to 30% too narrow, by our tests."], "caution": "Some of these results are doubtful; see the notes after them.", "values": {"spontaneous_polarisation_μC_per_cm2": 3.9, "switching_barrier_upper_bound_meV_per_atom": 0.8, "polar_well_depth_upper_bound_meV_per_atom": 0.8, "ideal_switching_field_upper_bound_MV_per_cm": 4.4, "its_components_along_the_axes_μC_per_cm2": {"c": 3.9}, "quanta_between_branches_μC_per_cm2": {"c": 53.1}, "shifts_along_the_polarisation_Å": {"Al1": -0.02, "Al2": 0.08, "Al3": 0.01, "Al4": 0.01, "B1": 0.03, "B2": -0.02, "C1": 0.03, "C2": 0.03, "C3": -0.02, "C4": -0.02, "C5": 0.01}, "reference_band_gap_eV": 2.1, "reference_energy_above_the_crystal_meV_per_atom": 0.8, "reference_structure": {"space_group": "P-3c1", "cell": {"a": 5.902, "c": 15.846}, "sites": [["Al", "2a", 0, 0, 0.25], ["Al", "4d", "1/3", "2/3", 0.2347], ["Al", "12g", 0.0144, 0.34, 0.3775], ["B", "2b", 0, 0, 0], ["B", "4d", "1/3", "2/3", 0.0084], ["C", "4c", 0, 0, 0.0907], ["C", "4d", "1/3", "2/3", 0.0986], ["C", "4d", "1/3", "2/3", 0.4178], ["C", "6f", 0.3338, 0, 0.25]]}}, "structure": {"cell": {"a": 5.901, "c": 15.854}, "sites": [["Al", "2a", 0, 0, 0], ["Al", "4b", "1/3", "2/3", 0.0288], ["Al", "6c", 0.3201, 0, 0.1442], ["Al", "6c", 0.3474, 0, 0.8894], ["B", "2a", 0, 0, 0.2767], ["B", "4b", "1/3", "2/3", 0.2608], ["C", "2a", 0, 0, 0.186], ["C", "2a", 0, 0, 0.3665], ["C", "4b", "1/3", "2/3", 0.1702], ["C", "4b", "1/3", "2/3", 0.3512], ["C", "6c", 0.3331, 0, 0.0169]], "relaxed_in": "r²SCAN", "starting_structure": "a calculated one from the Alexandria database"}, "ground_state": {"method": "r²SCAN", "program": "dft", "energy_above_hull_meV_per_atom": 0, "magnetic_order": "none"}, "notes_on_the_results": {"notes": ["So low a barrier is near the least that the calculation resolves, and heat or zero-point motion may leave the real crystal non-polar.", "The path has a gap at every point that was calculated.", "Another reference, in space group P6_3/mmc, lies 5.9 meV per atom above the crystal. Its unrelaxed path's barrier is 5.9 meV per atom. It gives the same polarisation.", "The search went on to far references, which take a large shear, or a shift of over 1.2 Å for some atom or 0.56 Å as a root mean square. Their paths' values are printed only for comparison, since a real crystal may well not switch by so long a route.", "A far one, in space group P6_322, lies 411 meV per atom above the crystal. Its unrelaxed path's barrier is 629 meV per atom, and it carries 3.9 μC/cm².", "A far one, in space group P-3c1, lies 502 meV per atom above the crystal. It gives no polarisation, since it has no gap, or one under 0.15 eV, in r²SCAN (whose gaps are usually too narrow)."]}, "run_times": {"this_property": ["r²SCAN relaxation, 6 runs (42 atoms): from 10 s (36 k-points, 5 steps) to 24 s (72 k-points, 8 steps) on 16 vCPUs (AMD EPYC), summing to 1.7 min.", "r²SCAN single point, 4 runs (42 atoms): from 8 s (144 k-points) to 15 s (243 k-points) on 16 vCPUs (AMD EPYC), summing to 41 s.", "r²SCAN single point (14 atoms, 363 k-points): 8 s on 4 vCPUs (AMD EPYC).", "r²SCAN single point with band energies, 4 runs (42 atoms): from 12 s (36 k-points, bands at 33 k-points) to 19 s (50 k-points, bands at 45 k-points) on 16 vCPUs (AMD EPYC), summing to 55 s.", "r²SCAN single point with band energies, 3 runs: from 7 s (14 atoms, 98 k-points, bands at 8 k-points) to 27 s (42 atoms, 50 k-points, bands at 3 k-points) on 4 vCPUs (AMD EPYC), summing to 45 s.", "r²SCAN single point with Berry-phase polarisation, 20 runs (42 atoms, 108 k-points): 7 to 14 s each on 16 vCPUs (AMD EPYC), summing to 3.9 min.", "The learned potential PET-OMat, screening of polarisation-switching paths (42 atoms, 4 paths): 82 s on 4 vCPUs (AMD EPYC).", "Together these used 2.1 vCPU-hours."]}}